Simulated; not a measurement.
{"formula": "Li4TmY3Se8", "space_group": "R-3m", "property": "effective masses", "method": {"name": "r²SCAN without spin–orbit coupling or phonons, as the bare bands' conductivity masses, averaged over each edge's carriers at 300 K", "program": "Our DFT code and BoltzTraP2 26.3.1", "known_error": "We have no test with 4f electrons in the core, and in our tests against HSE06 with spin–orbit coupling, r²SCAN's mean masses were 8% off for the electrons of 12 semiconductors and 13% off for the holes of nine, which were mostly too light."}, "notes": ["A carrier's mass is the harmonic mean over directions.", "The distance to the next band is the least at one k-point, among the states within 0.1 eV of the edge.", "Real 4f levels, which are left out, can lie within the gap, and then take the place of a band edge.", "The calculated cell is nearly 4 copies of a smaller one. That folds the bands, so the next band can be the same one, brought from another wavevector.", "The remaining notes are on the crystal's structure and ground state.", "Tm is calculated as trivalent, with its 4f electrons held in the core, so their moment and levels are left out. Its PAW file is pslibrary's, regenerated with an added f projector that was set by agreement with VASP.", "Tm's empty 4f level may really lie below the conduction band, and narrow the gap.", "The gap in r²SCAN is typically 20 to 30% too narrow, by our tests."], "structure": {"cell": {"a": 8.095, "c": 19.461}, "sites": [["Li", "3a", 0, 0, 0], ["Li", "9e", 0.5, 0, 0], ["Tm", "3b", 0, 0, 0.5], ["Y", "9d", 0.5, 0, 0.5], ["Se", "6c", 0, 0, 0.2508], ["Se", "18h", 0.1649, 0.8351, 0.5835]], "relaxed_in": "r²SCAN", "starting_structure": "a calculated one from the Alexandria database"}, "values": {"electron_mass_mₑ": 0.52, "electron_masses_by_direction_mₑ": {"in the ab plane": 0.48, "along c": 0.62}, "electron_density_of_states_mass_mₑ": 0.84, "effective_density_of_conduction_states_at_300_K_per_cm3": 1.9e+19, "distance_to_the_next_conduction_band_eV": 0.02, "hole_mass_mₑ": 0.78, "hole_masses_by_direction_mₑ": {"in the ab plane": 1.9, "along c": 0.36}, "hole_density_of_states_mass_mₑ": 2.1, "effective_density_of_valence_states_at_300_K_per_cm3": 7.9e+19, "distance_to_the_next_valence_band_eV": 0.02}, "ground_state": {"method": "r²SCAN", "program": "our DFT code", "energy_above_hull_meV_per_atom": 1, "magnetic_order_without_4f_moments": "none"}, "run_times": {"this_property": ["Our DFT code, r²SCAN single point with band energies, 3 runs (16 atoms, 3×3×3 k-mesh): from 13 s (bands at 1 k-point) to 20 s (bands at 26 k-points) on 4 vCPUs (Intel Xeon), summing to 52 s.", "Our DFT code, r²SCAN single point with band energies, 4 runs (16 atoms, 3×3×3 k-mesh): from 19 s (bands at 116 k-points) to 35 s (bands at 320 k-points) on 16 vCPUs (Intel Xeon), summing to 1.9 min.", "BoltzTraP2, band interpolation and Boltzmann transport (16 atoms, 6 bands, 359 irreducible k-points): 26 s on 4 vCPUs (AMD EPYC).", "Together these used 35 vCPU-minutes."]}}